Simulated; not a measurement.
{"formula": "Zr2Fe", "space_group": "C2/m", "property": "orbital make-up of the electronic states", "method": {"name": "r²SCAN, with Löwdin's projections of the states", "program": "our DFT code", "known_error": "In our tests on 61 crystals, our DFT code and VASP agreed within 0.05 eV on a centre and 1 point on a share nine times in ten, but another choice of orbitals often changes a share by 10 to 60% of itself, and typically moves a centre by 0.1 eV, or by 0.3 for an early metal's d and 0.7 for a metal's p."}, "notes": ["Our DFT code projects the states on free atoms' orbitals, made orthogonal by Löwdin's method, and our own script averages over energy, so counts and shares are approximate.", "A shell's centre is the mean energy of the middle 80% of its filled states, over all its element's atoms, and its marks are the means around their 10% and 90% points. Its count includes its share of the bonds, so a formally empty shell has one too.", "Energies are from the Fermi level, and states are counted down to −12 eV, or −17 for Zr 4d. A shell may have gaps between its marks, so its centre is a mean and needn't be a level. Weight in a distant band can pull a mark far out, and the centre too.", "Densities of states are of both spins, and are converged to about 5%, except beside narrow peaks and in dips. Those at the Fermi level are averaged over about 0.1 eV, so beside a steep edge they take in its tail.", "The rest of the states lies in shells that aren't named, such as most elements' outer s, or in no orbital, as between the atoms. Most metals' empty p shells aren't projected on, so their neighbours' counts and shares take in part of that weight.", "The remaining notes are on the crystal's structure and ground state.", "r²SCAN puts the magnetic metals Cr, Fe and Co too low in energy beside many of their compounds, so one that has been made can seem unstable, most of all where that element is among its competing phases.", "r²SCAN can give a metal moments that are too large, or that the real one lacks, and can choose the wrong order."], "caution": "The crystal's structure or ground state is in some doubt; see the notes after the results.", "structure": {"cell": {"a": 11.099, "b": 3.349, "c": 7.511, "beta": 124.33}, "sites": [["Zr", "4i", 0.0867, 0, 0.3737], ["Zr", "4i", 0.3384, 0, 0.929], ["Fe", "4i", 0.3646, 0, 0.3234]], "relaxed_in": "r²SCAN", "starting_structure": "a calculated one from the Alexandria database"}, "values": {"filled_shells": {"Zr 4d": {"electrons_per_atom": 3.1, "centre_eV": -1.67, "lower_mark_eV": -3.3, "upper_mark_eV": -0.3}, "Fe 3d": {"electrons_per_atom": 6.9, "centre_eV": -1.96, "lower_mark_eV": -3.2, "upper_mark_eV": -0.5}}, "states_at_the_fermi_level_per_eV_per_atom": 0.77, "mean_states_per_eV_per_atom_in_ranges_from_the_fermi_level": {"−1.5 to 0 eV": 1.26, "−0.3 to 0 eV": 1.03, "0 to 0.3 eV": 0.81, "0 to 1.5 eV": 1.04}, "shares_at_the_fermi_level_percent": {"Zr 4d": 61, "Fe 3d": 25, "the rest": 14}, "states_at_the_fermi_level_per_eV_per_atom_of_its_element": {"Zr 4d": 0.71, "Fe 3d": 0.57}}, "ground_state": {"method": "r²SCAN", "program": "our DFT code", "energy_above_hull_meV_per_atom": 119, "magnetic_order": "antiferromagnetic"}, "notes_on_the_results": {"notes": ["Within 1.5 eV of the Fermi level the density of states, per eV and atom and averaged over about 0.1 eV, is highest (1.50) at −0.45 eV. Within 1.5 eV of the Fermi level it is lowest (0.72) at +0.40 eV.", "The remaining notes are on the crystal's structure and ground state.", "Another structure of this formula, a measured one (COD 1523794) in space group I4/mcm, lies 7 meV per atom below the crystal."]}, "run_times": {"this_property": ["Our DFT code, r²SCAN single point with density of states (12 atoms, 220 k-points, 1,260-point k-mesh for the density of states, spin-polarised): 4.0 min on 16 vCPUs (Intel Xeon)."]}}